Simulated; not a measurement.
{"formula": "Cs2K3AuP2", "space_group": "P6_3/mmc", "property": "band gap", "method": {"name": "HSE06, without phonons or spin–orbit coupling, but for the values that name the coupling", "program": "dft", "known_error": "In our tests on 150 semiconductors to which it gave 1 to 4 eV, HSE06 missed the measured gap by 0.3 eV on average, and was up to about 1 eV too narrow in ionic ones."}, "notes": ["The change that spin–orbit coupling makes to the gap is from HSE06 made self-consistent with it."], "values": {"band_gap_eV": 1.04, "gap_type": "indirect", "valence_top_at": "M", "conduction_bottom_at": "Γ", "least_direct_gap_eV": 1.23, "least_direct_gap_at": "Γ", "band_gap_with_spin_orbit_eV": 1.04, "least_direct_gap_with_spin_orbit_eV": 1.17}, "structure": {"cell": {"a": 5.679, "c": 20.013}, "sites": [["Cs", "4f", "1/3", "2/3", 0.0496], ["K", "2c", "1/3", "2/3", 0.25], ["K", "4e", 0, 0, 0.1554], ["Au", "2d", "1/3", "2/3", 0.75], ["P", "4f", "1/3", "2/3", 0.6311]], "relaxed_in": "r²SCAN+rVV10", "starting_structure": "a calculated one, made by putting other elements into a structure from the Materials Project or the Crystallography Open Database and relaxing it with the learned potential PET-OMat"}, "ground_state": {"method": "r²SCAN+rVV10", "program": "dft", "energy_above_hull_meV_per_atom": 0, "band_gap_eV": 0.62, "band_gap_with_spin_orbit_eV": 0.61, "magnetic_order": "none"}, "run_times": {"this_property": ["HSE06 single point with band energies (16 atoms, 50 k-points, bands at 6 k-points): 57 s on 32 vCPUs (Intel Xeon).", "HSE06 single point with band energies (16 atoms, 9 k-points, bands at 1 k-point): 9 s on 16 vCPUs (AMD EPYC).", "HSE06+SOC single point with band energies (16 atoms, 9 k-points, bands at 1 k-point): 68 s on 32 vCPUs (Intel Xeon).", "Together these used 69 vCPU-minutes."]}}